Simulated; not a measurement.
{"formula": "AsPO5", "space_group": "C2/c", "property": "electric field gradients and quadrupole couplings", "method": {"name": "r²SCAN", "program": "dft", "known_error": "In our tests on 74 crystals, 83 quadrupole couplings of various elements lay typically 10% from the measured ones, and within 25% four times in five, though small ones can be far off."}, "notes": ["The gradients are for atoms at rest. Vzz is the tensor's principal value of largest size. A coupling is the size of eQVzz/h, for the isotope's tabulated quadrupole moment Q (Stone, IAEA, INDC(NDS)-0833, 2021). A site's number counts its element's sites in the structure's order.", "The remaining notes are on the crystal's structure and ground state.", "The gap in r²SCAN is typically 20 to 30% too narrow, by our tests."], "values": {"sites": {"As": {"Vzz_1e21_V_per_m2": -12.5, "asymmetry": 0.69, "Vzz_axis": "towards a neighbouring O", "isotope": "75As", "quadrupole_coupling_size_MHz": 93.6, "highest_NQR_line_MHz": 50.4}, "P": {"Vzz_1e21_V_per_m2": 1.51, "asymmetry": 0.07}, "O1": {"Vzz_1e21_V_per_m2": 17.6, "asymmetry": 0.6, "isotope": "17O", "quadrupole_coupling_size_MHz": 10.9, "highest_NQR_line_MHz": 3.07}, "O2": {"Vzz_1e21_V_per_m2": 13.5, "asymmetry": 0.47, "isotope": "17O", "quadrupole_coupling_size_MHz": 8.33, "highest_NQR_line_MHz": 2.4}, "O3": {"Vzz_1e21_V_per_m2": 14.0, "asymmetry": 0.31, "isotope": "17O", "quadrupole_coupling_size_MHz": 8.68, "highest_NQR_line_MHz": 2.56}}}, "structure": {"cell": {"a": 6.379, "b": 7.843, "c": 6.536, "beta": 114.58}, "sites": [["As", "4a", 0, 0, 0], ["P", "4e", 0, 0.3256, 0.25], ["O", "4e", 0, 0.9145, 0.25], ["O", "8f", 0.1001, 0.2118, 0.1201], ["O", "8f", 0.1912, 0.439, 0.4137]], "relaxed_in": "r²SCAN", "starting_structure": "a calculated one from the Alexandria database"}, "ground_state": {"method": "r²SCAN", "program": "dft", "energy_above_hull_meV_per_atom": 14, "magnetic_order": "none"}, "notes_on_the_results": {"notes": ["By Löwdin's projections, As's p orbital along the axis of Vzz holds 0.66 electrons, and the two across it 0.63 each on average. These counts move charge from anions to cations, so they compare only between sites with like neighbours, and to about 0.03 electron. In our tests an imbalance of under 0.2 electron followed the gradient poorly.", "The remaining notes are on the crystal's structure and ground state.", "The crystal lies 14 meV per atom above another structure of this formula, a measured one (COD 9012344) in space group P2_12_12_1."]}, "run_times": {"this_property": ["r²SCAN single point with electric field gradients (14 atoms, 288 k-points): 6 s on 16 vCPUs (AMD EPYC).", "r²SCAN single point (14 atoms, 288 k-points): 9 s on 16 vCPUs (AMD EPYC).", "Together these used 4.0 vCPU-minutes."]}}